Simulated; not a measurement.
{"material": "amorphous Nb₀.₇Si₀.₃O₂.₃₅ on 4H-SiC", "family": "amorphous insulators on GaN and silicon carbide", "design": {"channel": "4H-SiC", "host": "Nb", "guest": "Si", "share": 0.3, "nitrogen": 0}, "what": "one cell of amorphous Nb₀.₇Si₀.₃O₂.₃₅", "formula": "Nb22O73Si9", "method": "Quenched from the melt with the learned potential PET-MAD, which also gave the vibrations, and relaxed with its cell in r²SCAN (our DFT code). The gap with vibrations is from one snapshot, so its difference from the gap at rest is noisy. A gap is at Γ. It passes over one filled level for every 20 anions, and up to as many empty ones that are spread over fewer than ten atoms. The number of empty levels that are passed over is 1 in r²SCAN, 0 in HSE06, and in dielectric-dependent PBE0 0 at rest and 1 in the snapshot. So those four gaps may not all end on the same level. With no empty level passed over in each, and the same filled ones, the gaps would be 3.56, 4.61, 5.72 and 5.65 eV. Our DFT code is version 0.2.0, and VASP is version 6.6.1, in our patched build r10. PET-MAD gives forces in two ways, as the gradient of its energy and by a quicker direct prediction, which needn't agree with it. This cell was quenched with the gradient, and the glasses in the method's own check against measurements with the direct forces. The optical permittivity is from r²SCAN in VASP.", "check_against_measurements": {"summary": "Barriers for holes were compared with 18 photoemission values from three groups, mostly of simple oxides on GaN. A change of insulator within one group's values was 0.63 eV off, against 1.03 eV for predicting no change, but among the metal oxides alone it was hardly better than predicting no change. Barriers for electrons failed the same check (1.6 eV off, no better than no change), and oxynitrides, the interface's own dipole and the other properties are unchecked.", "properties": {"barrier for holes": {"bar": "missed, with an error in a change of 0.63 eV, where 0.5 was allowed and predicting no change gives 1.03", "least_change_taken_as_resolved": "0.65 eV"}}, "failed": {"barrier for electrons": "an error in a change of 1.63 eV, against a bar of 0.50 and 1.60 for predicting no change"}}, "known_limit": "Against 12 measured cases on GaN and SiC, ten of this method's conduction edges were within about 0.8 eV, as often high as low. MgO's was about 3 eV too low, and that of an oxide of Al and Ti 1.5 eV too high. So a change in the barrier for electrons between insulators was no better than predicting none.", "caveats": ["By our own rule, a cell is partly crystallised if its cations' strongest Bragg peak is over half a perfect crystal's. Glassy ones have 0.15 to 0.4 of it, and some lie between.", "The hybrid's gaps of these glasses can miss those of real films by about 2 eV either way. Silica's is 9.9 eV against a measured 8.9 (Afanas'ev and Stesmans, 2000), and MgO's barriers on GaN are 2.3 eV for holes and 0.1 for electrons, against a measured 1.2 and 2.8 (Supardan and colleagues, 2019)."], "quench_ps": 13.8, "partly_crystallised": false, "density_g_cm3": 3.395, "optical_permittivity_zz": 3.482, "gap_ev": {"r2scan": 3.72, "hse06": 4.611, "dielectric_dependent_pbe0": 5.721, "dielectric_dependent_pbe0_with_vibrations": 5.774}, "cations": {"Nb": {"anions_around": 5.273, "median_bond_angstrom": 1.934}, "Si": {"anions_around": 4.0, "median_bond_angstrom": 1.617}}, "largest_force_left_ev_angstrom": 0.042, "structure_from_learned_potential": {"lattice_angstrom": [[11.971, 0.0, 0.0], [0.0, 11.971, 0.0], [0.0, 0.0, 11.971]], "sites_fractional": [["Nb", 0.6608, 0.8523, 0.4325], ["Nb", 0.1575, 0.6515, 0.3871], ["O", 0.3127, 0.9888, 0.4554], ["O", 0.4534, 0.9228, 0.905], ["O", 0.9329, 0.1022, 0.3318], ["O", 0.6792, 0.565, 0.6939], ["O", 0.8329, 0.7537, 0.9511], ["Si", 0.1915, 0.9394, 0.4205], ["O", 0.6057, 0.7287, 0.9322], ["O", 0.2272, 0.4427, 0.2171], ["Nb", 0.3563, 0.2347, 0.6407], ["O", 0.8394, 0.4065, 0.7075], ["O", 0.4076, 0.5375, 0.1333], ["O", 0.0553, 0.2471, 0.7077], ["Nb", 0.7578, 0.0474, 0.8242], ["Nb", 0.1493, 0.0776, 0.0075], ["O", 0.281, 0.3306, 0.7439], ["O", 0.0122, 0.8185, 0.6522], ["O", 0.2471, 0.9863, 0.9261], ["O", 0.6969, 0.3292, 0.5632], ["O", 0.859, 0.1679, 0.791], ["Nb", 0.042, 0.6634, 0.6575], ["Si", 0.0667, 0.9412, 0.6391], ["O", 0.2658, 0.5476, 0.836], ["Si", 0.9479, 0.1675, 0.6898], ["O", 0.2312, 0.2272, 0.3056], ["O", 0.8952, 0.6174, 0.6967], ["Si", 0.4342, 0.0389, 0.4295], ["O", 0.5443, 0.0467, 0.1028], ["O", 0.8646, 0.9591, 0.8794], ["O", 0.6131, 0.5001, 0.0351], ["O", 0.1798, 0.9398, 0.7112], ["O", 0.026, 0.968, 0.0258], ["O", 0.0773, 0.1606, 0.1411], ["Nb", 0.3188, 0.9472, 0.7867], ["O", 0.5289, 0.9466, 0.4253], ["Nb", 0.5329, 0.4509, 0.1522], ["Si", 0.8007, 0.5322, 0.7409], ["O", 0.1958, 0.805, 0.4129], ["O", 0.673, 0.1089, 0.6828], ["O", 0.6777, 0.1422, 0.4402], ["O", 0.0783, 0.6723, 0.832], ["Si", 0.2773, 0.5594, 0.1713], ["Nb", 0.2755, 0.3737, 0.3624], ["O", 0.7977, 0.2894, 0.3153], ["O", 0.2103, 0.6734, 0.6381], ["O", 0.4175, 0.3907, 0.3294], ["Nb", 0.3283, 0.6444, 0.7336], ["O", 0.6191, 0.5131, 0.2638], ["O", 0.0322, 0.3014, 0.3507], ["O", 0.0432, 0.6416, 0.2837], ["O", 0.6398, 0.5477, 0.4713], ["O", 0.0889, 0.485, 0.6842], ["Nb", 0.1313, 0.3699, 0.7684], ["O", 0.448, 0.9095, 0.6971], ["Nb", 0.7789, 0.109, 0.321], ["Si", 0.679, 0.0552, 0.0797], ["O", 0.3315, 0.1021, 0.7193], ["O", 0.302, 0.124, 0.0916], ["O", 0.271, 0.6518, 0.2683], ["Nb", 0.4349, 0.1466, 0.1586], ["O", 0.7885, 0.5376, 0.876], ["O", 0.0991, 0.9728, 0.5124], ["Nb", 0.5602, 0.6124, 0.5975], ["O", 0.4627, 0.1343, 0.5233], ["O", 0.2855, 0.2895, 0.5134], ["O", 0.9796, 0.0383, 0.6735], ["O", 0.7576, 0.9446, 0.0849], ["O", 0.7275, 0.1404, 0.172], ["Nb", 0.0892, 0.1565, 0.2893], ["Si", 0.8294, 0.348, 0.5858], ["Nb", 0.9229, 0.6099, 0.1788], ["O", 0.6853, 0.7194, 0.3418], ["O", 0.0406, 0.642, 0.5051], ["O", 0.2209, 0.6093, 0.0586], ["O", 0.5017, 0.285, 0.6598], ["O", 0.3099, 0.7821, 0.8084], ["O", 0.1221, 0.1807, 0.911], ["O", 0.8881, 0.4246, 0.4934], ["O", 0.09, 0.4236, 0.9117], ["O", 0.9315, 0.7833, 0.1478], ["O", 0.5641, 0.7489, 0.5313], ["Nb", 0.904, 0.3911, 0.336], ["Nb", 0.6144, 0.1959, 0.5764], ["Nb", 0.8934, 0.8774, 0.0333], ["O", 0.2137, 0.5097, 0.432], ["O", 0.7554, 0.8776, 0.5367], ["O", 0.7368, 0.9613, 0.3231], ["O", 0.9459, 0.4531, 0.1927], ["O", 0.1502, 0.0084, 0.311], ["O", 0.7724, 0.6287, 0.1251], ["O", 0.9943, 0.5974, 0.0387], ["Nb", 0.5377, 0.8385, 0.8125], ["Nb", 0.1203, 0.5768, 0.9413], ["O", 0.825, 0.5529, 0.327], ["O", 0.4148, 0.5563, 0.6134], ["Nb", 0.7221, 0.6399, 0.9756], ["O", 0.433, 0.1037, 0.3074], ["Si", 0.6949, 0.5854, 0.3535], ["O", 0.4951, 0.2902, 0.1323], ["O", 0.6705, 0.9144, 0.7862], ["O", 0.6871, 0.103, 0.9523], ["O", 0.4967, 0.6931, 0.742], ["O", 0.8841, 0.223, 0.5835]]}, "structure_after_r2scan": {"lattice_angstrom": [[11.768, -0.076, 0.42], [-0.076, 11.625, 0.409], [0.42, 0.409, 12.417]], "sites_fractional": [["Nb", 0.6781, 0.849, 0.4347], ["Nb", 0.1296, 0.6587, 0.3737], ["O", 0.3197, 0.9737, 0.4677], ["O", 0.4392, 0.9029, 0.9026], ["O", 0.9426, 0.0962, 0.3194], ["O", 0.6695, 0.537, 0.7067], ["O", 0.8293, 0.7582, 0.9596], ["Si", 0.201, 0.932, 0.4247], ["O", 0.6053, 0.7114, 0.9323], ["O", 0.2305, 0.4385, 0.199], ["Nb", 0.3517, 0.2385, 0.6172], ["O", 0.843, 0.399, 0.7068], ["O", 0.4069, 0.5721, 0.1425], ["O", 0.062, 0.2413, 0.7394], ["Nb", 0.7384, 0.0546, 0.8258], ["Nb", 0.1613, 0.0893, 0.0003], ["O", 0.282, 0.3358, 0.7154], ["O", 0.0074, 0.8143, 0.6601], ["O", 0.237, 0.9921, 0.9076], ["O", 0.7241, 0.3211, 0.5568], ["O", 0.8476, 0.17, 0.7765], ["Nb", 0.0392, 0.6554, 0.664], ["Si", 0.0719, 0.9363, 0.6382], ["O", 0.249, 0.5176, 0.834], ["Si", 0.9609, 0.1685, 0.6956], ["O", 0.2614, 0.2194, 0.2694], ["O", 0.8829, 0.6173, 0.6989], ["Si", 0.4435, 0.0311, 0.4351], ["O", 0.5354, 0.0706, 0.1165], ["O", 0.8509, 0.9696, 0.8796], ["O", 0.613, 0.501, 0.0576], ["O", 0.1892, 0.9269, 0.6968], ["O", 0.018, 0.9898, 0.0133], ["O", 0.0841, 0.1583, 0.1374], ["Nb", 0.3175, 0.9407, 0.7777], ["O", 0.5417, 0.9388, 0.4382], ["Nb", 0.5145, 0.4621, 0.1745], ["Si", 0.7945, 0.5191, 0.7496], ["O", 0.2044, 0.7957, 0.4101], ["O", 0.6601, 0.1111, 0.6829], ["O", 0.6876, 0.146, 0.4311], ["O", 0.067, 0.6647, 0.8323], ["Si", 0.2661, 0.5679, 0.1536], ["Nb", 0.2568, 0.3684, 0.3461], ["O", 0.8347, 0.2936, 0.3111], ["O", 0.2108, 0.6709, 0.6472], ["O", 0.403, 0.411, 0.3237], ["Nb", 0.3216, 0.6319, 0.7387], ["O", 0.6057, 0.5164, 0.2777], ["O", 0.0681, 0.2918, 0.3481], ["O", 0.9962, 0.6909, 0.3114], ["O", 0.6366, 0.533, 0.4804], ["O", 0.0783, 0.478, 0.7016], ["Nb", 0.1386, 0.3692, 0.7894], ["O", 0.4557, 0.9053, 0.6999], ["Nb", 0.7841, 0.1164, 0.308], ["Si", 0.6705, 0.0757, 0.0827], ["O", 0.331, 0.1028, 0.7048], ["O", 0.2994, 0.1042, 0.0873], ["O", 0.2213, 0.6596, 0.2377], ["Nb", 0.4069, 0.1546, 0.1765], ["O", 0.785, 0.5276, 0.8807], ["O", 0.0996, 0.9663, 0.5101], ["Nb", 0.5646, 0.5964, 0.6078], ["O", 0.4681, 0.1305, 0.5172], ["O", 0.2746, 0.2766, 0.4925], ["O", 0.9942, 0.0376, 0.682], ["O", 0.7465, 0.9579, 0.0846], ["O", 0.732, 0.1561, 0.1656], ["Nb", 0.099, 0.1459, 0.2789], ["Si", 0.852, 0.3505, 0.5873], ["Nb", 0.9111, 0.6319, 0.1912], ["O", 0.6954, 0.7146, 0.3484], ["O", 0.0473, 0.6399, 0.5175], ["O", 0.2249, 0.6043, 0.035], ["O", 0.5019, 0.2988, 0.6207], ["O", 0.3019, 0.7691, 0.8102], ["O", 0.1632, 0.2181, 0.9183], ["O", 0.9142, 0.4352, 0.4925], ["O", 0.0629, 0.4217, 0.9223], ["O", 0.9217, 0.7968, 0.1427], ["O", 0.59, 0.7412, 0.5488], ["Nb", 0.9373, 0.3972, 0.3447], ["Nb", 0.6191, 0.1971, 0.5666], ["Nb", 0.8833, 0.8942, 0.0252], ["O", 0.1728, 0.4989, 0.3994], ["O", 0.7811, 0.8802, 0.5193], ["O", 0.7431, 0.9644, 0.3134], ["O", 0.996, 0.4878, 0.2241], ["O", 0.1724, 0.0035, 0.3128], ["O", 0.7683, 0.6256, 0.1316], ["O", 0.986, 0.6074, 0.0519], ["Nb", 0.5324, 0.8218, 0.8177], ["Nb", 0.1019, 0.5729, 0.9477], ["O", 0.8179, 0.536, 0.3234], ["O", 0.4109, 0.553, 0.6202], ["Nb", 0.724, 0.6302, 0.9826], ["O", 0.4404, 0.092, 0.3138], ["Si", 0.6885, 0.5752, 0.3594], ["O", 0.4716, 0.3027, 0.1462], ["O", 0.6651, 0.9111, 0.7944], ["O", 0.6773, 0.1179, 0.9528], ["O", 0.4925, 0.6769, 0.7494], ["O", 0.9246, 0.2323, 0.5838]]}, "run_times": ["r²SCAN and HSE06 on the channel's crystal in our DFT code (8 atoms): 8 s on 16 vCPUs (Intel Xeon).", "melt and quench of the insulator on the channel with PET-MAD, 10 runs (277 atoms): 745 to 1,932 s each on 16 vCPUs (AMD EPYC, Intel Xeon).", "r²SCAN relaxation of the stack in our DFT code, 10 runs (373 atoms): 228 to 494 s each on 16 vCPUs (AMD EPYC, Intel Xeon).", "melt, quench and vibrations of the glass with PET-MAD, on its energy's gradient, 6 runs (104 atoms): 2,928 to 3,468 s each on 4 vCPUs (AMD EPYC, Intel Xeon).", "r²SCAN relaxation of the glass in our DFT code, 6 runs (104 atoms): 152 to 930 s each on 16 vCPUs (AMD EPYC, Intel Xeon).", "levels of the glass in our DFT code, once with HSE06 and twice with dielectric-dependent PBE0, 6 runs (104 atoms): 268 to 694 s each on 16 vCPUs (AMD EPYC, Intel Xeon)."]}